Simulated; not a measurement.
{"material": "amorphous Si₆₈K₂₂P₁₀ oxide", "family": "silicate glasses and oxynitrides", "design": {"base": "Si", "second": "P", "second_percent": 10, "third": "K", "third_percent": 22, "fourth": null, "fourth_percent": 0, "nitrogen": 0}, "nominal_atomic_percent": {"K": 8.09, "O": 63.24, "P": 3.68, "Si": 25.0}, "method": "The learned potential PET-MAD-S 1.6 cooled 6 melts of about 101 atoms (starting temperature 4200 to 4400 K) at 93 to 97 K/ps, with its pressure corrected to DFT's, to 45% of their starting temperature, and then to 300 K in a few ps. r²SCAN+rVV10 then relaxed each glass's atoms and volume at 0 K. Springs kept the hot anions from pairing. So fast a quench leaves more disorder than a real glass has, and the composition may really crystallise or unmix. VASP then calculated the cells in r²SCAN+rVV10 at one k-point, without spin. A cell counts as relaxed if no force is over 0.15 eV/Å. A learned potential proposes how the ions follow a strain or a field, and directions in which it slides are pinned. That can leave one cell's modulus a fifth too high. The moduli are Voigt's averages, an upper bound. Neighbours are counted within 1.32 times the cation's usual distance to its three nearest anions, and their means are over the cations. The mean bond length averages each kind of bond's median. The formation energy is from the elements' crystals and molecules, whose runs had their own cutoff and k-meshes, with no correction. The electrons' responses are plain r²SCAN's. The spectrum is of independent electrons on a finer mesh, with the empty bands raised by HSE06's shift. Tauc's line is fitted where α is 30,000 to 200,000 per cm, and no gap is given where it ends well below the cells' lowest transitions. The index is at 633 nm, from ε∞ in a finite field, with that spectrum's dispersion.", "check_against_measurements": {"summary": "Against measurements on dense films and bulk glasses of oxides and oxynitrides, this method's mean error, and its root-mean-square error in a change, were: density 1% low and 5% (45 cases); Young's modulus 18% low and 21% (29 cases); index 1% high and 3% (34 cases); dielectric constant κ 3% low and 37% (76 cases); Tauc gap 13% low and 23% (31 cases, and 1 with no value). Over amorphous materials of all sorts, they were 1% high and 2% for 50 bond lengths, and 1% high and 13% for 53 coordination numbers. No formation energy or thermal conductivity was compared.", "properties": {"density": {"bar": "met", "least_change_taken_as_resolved": "12%"}, "Young's modulus": {"bar": "missed, with an error in a change of 21% (23% among films), against a bar of 11% and 64% for predicting no change", "least_change_taken_as_resolved": "26%"}, "refractive index": {"bar": "missed, with an error in a change of 4.1% among films, against a bar of 3.5% and 19% for predicting no change", "least_change_taken_as_resolved": "7%"}, "dielectric constant κ": {"bar": "missed, with an error in a change of 37% (45% among films), against a bar of 15% and 90% for predicting no change", "least_change_taken_as_resolved": "45%"}, "Tauc gap": {"bar": "missed, with an error in a change of 23%, against a bar of 9% and 39% for predicting no change", "least_change_taken_as_resolved": "26%"}, "mean bond length": {"bar": "missed, with an error in a change of 2.7% among films, against a bar of 2% and 22% for predicting no change", "least_change_taken_as_resolved": "4%"}, "mean coordination number": {"bar": "missed, with an error in a change of 13% (15% among films), against a bar of 10% and 69% for predicting no change", "least_change_taken_as_resolved": "17%"}}}, "density_g_per_cm3": {"mean": 2.244, "standard_error": 0.044, "cells": 6}, "youngs_modulus_gpa": {"mean": 42.836, "standard_error": 2.382, "cells": 6}, "refractive_index": {"mean": 1.467, "standard_error": 0.013, "cells": 4}, "static_dielectric_constant": {"mean": 5.192, "standard_error": 0.28, "cells": 4}, "tauc_gap_ev": {"mean": 6.62, "standard_error": 0.063, "cells": 4}, "mean_coordination": {"mean": 4.525, "standard_error": 0.049, "cells": 6}, "mean_bond_length_angstrom": {"mean": 2.003, "standard_error": 0.013, "cells": 6}, "formation_energy_ev_per_atom": {"mean": -2.814, "standard_error": 0.006, "cells": 6}, "reuss_lower_bound_on_youngs_modulus_gpa": 35.435, "neighbours": {"K": {"O": {"number": 6.286, "median_distance_angstrom": 2.888}}, "O": {"K": {"number": 0.802, "median_distance_angstrom": 2.888}, "P": {"number": 0.24, "median_distance_angstrom": 1.555}, "Si": {"number": 1.586, "median_distance_angstrom": 1.623}}, "P": {"O": {"number": 4.0, "median_distance_angstrom": 1.555}}, "Si": {"O": {"number": 4.033, "median_distance_angstrom": 1.623}}}, "spectrum": {"note": "Near and below the gap it includes the defect states that so fast a quench leaves.", "photon_energy_ev": [5.6, 6.1, 6.6, 7.1, 7.6, 8.1, 8.6, 9.1, 9.6], "epsilon_2": [0.006, 0.029, 0.061, 0.073, 0.141, 0.231, 0.334, 0.551, 0.823]}, "notes_on_the_results": {"remarks": ["HSE06's highest filled and lowest empty levels at Γ, which may be a defect's, lie 5.30, 5.59, 5.25, 5.71 eV apart in the cells. It puts the six levels on each side of the gap 0.97 eV further apart, on average, than r²SCAN does.", "Tauc's line is fitted to the cells' mean r²SCAN spectrum of independent electrons, raised by that much, where α is 30,000 to 200,000 cm⁻¹. α first reaches 10,000 cm⁻¹ at 6.45 eV and 100,000 cm⁻¹ at 8.75 eV.", "The cells' own indices are 1.431, 1.478, 1.470, 1.489, and those cells' mean density is 2.264 g/cm³."]}, "run_times": ["melt and quench on the learned potential PET-MAD-S 1.6 (with VASP's single points, to correct its pressure), 6 runs (101 to 102 atoms): 7,826 to 13,960 s each on 4 vCPUs (AMD EPYC).", "r²SCAN+rVV10 relaxation in VASP, 6 runs (101 to 102 atoms): 372 to 1,907 s each on 16 vCPUs (AMD EPYC).", "r²SCAN response to a field in VASP, 4 runs (101 to 102 atoms): 1,896 to 2,676 s each on 16 vCPUs (AMD EPYC).", "r²SCAN response to a field in VASP (again, by damped steps, as the Born charges had missed their sum rule) (101 atoms): 2,874 s on 16 vCPUs (AMD EPYC).", "r²SCAN+rVV10 force constants in VASP, 4 runs (101 to 102 atoms): 452 to 843 s each on 16 vCPUs (AMD EPYC, Intel Xeon).", "r²SCAN+rVV10 elastic constants in VASP, 6 runs (101 to 102 atoms): 938 to 1,898 s each on 16 vCPUs (AMD EPYC, Intel Xeon).", "HSE06 levels in VASP, 4 runs (101 to 102 atoms): 198 to 318 s each on 16 vCPUs (AMD EPYC).", "r²SCAN optical spectrum in VASP, 4 runs (101 to 102 atoms): 793 to 1,054 s each on 16 vCPUs (AMD EPYC)."]}